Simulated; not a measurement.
{"formula": "HfNi4Si2", "space_group": "P4_2/mnm", "property": "optical response and colour of a metal", "method": {"name": "r²SCAN", "program": "dft", "known_error": "In our tests on 21 metals, its reflectance near 633 nm missed the measured one by 4 percentage points in the median, but by 19 to 28 in copper, TiN and AuAl₂, and in an earlier test by 38 in VN."}, "notes": ["The spectrum is that of independent particles, without local fields or spin–orbit coupling. The free electrons' damping isn't calculated, but taken as 0.1 eV. The transitions between bands are smeared by 0.1 eV, and their lifetimes, which would smooth peaks and dips, are left out.", "A reflectance is a flat surface's at normal incidence, and the colour is that of its mirror reflection in daylight. They and ε are means over polarisations. The film is free-standing and has that mean ε, and the sunlight is AM1.5G. The sphere is far smaller than the wavelength, and a value for a range is a mean over photon energy.", "The lowest plasmon is taken as the first energy at which ε₁ rises through zero with an ε₂ under 2, or under 5 if that zero is sharp. The strongest peak of energy loss can lie far higher. Over 8 eV ε₁ often grazes zero, so the plasmon can be many eV wide, and another zero could have counted. Its energy hasn't been tested against measurement."], "values": {"unscreened_plasma_energy_of_free_electrons_eV": 3.1, "least_unscreened_plasma_energy_over_polarisations_eV": 2.97, "polarisation_of_plasmon_and_onset": "along c", "lowest_plasmon_eV": 18.77, "interband_onset_eV": null, "reflectance_percent": {"450 nm": 46, "550 nm": 53, "633 nm": 60, "650 nm": 61}, "permittivity_at_633_nm": {"ε1": -6.8, "ε2": 17}, "interband_ε2": {"0.5 eV": 122, "0.75 eV": 57, "1 eV": 29, "1.25 eV": 28, "1.5 eV": 30, "2 eV": 16, "3 eV": 9.5, "5 eV": 8.9}, "plasmonic_quality_−ε1/ε2_at_633_nm": 0.41, "colour_CIELAB": {"L*": 78, "a*": 3, "b*": 8, "C*": 8}, "sunlight_absorbed_by_an_opaque_piece_percent": 40, "daylight_through_a_10_nm_film_percent": 31, "width_of_hyperbolic_range_eV": 0.0, "absorption_of_a_small_sphere_in_water_um2_per_um3": {"400 to 700 nm": 21, "700 to 1350 nm": 4.8}, "mean_interband_ε2_from_800_to_2500_nm": 46}, "structure": {"cell": {"a": 6.895, "c": 3.631}, "sites": [["Hf", "2a", 0, 0, 0], ["Ni", "8i", 0.1594, 0.588, 0], ["Si", "4f", 0.2807, 0.2807, 0]], "relaxed_in": "r²SCAN", "starting_structure": "a guess, made by putting other elements into a structure that a learned potential had relaxed, and scaling its cell"}, "ground_state": {"method": "r²SCAN", "program": "dft", "energy_above_hull_meV_per_atom": 73, "magnetic_order": "none"}, "notes_on_the_results": {"notes": ["The free electrons' plasma energy is 3.10 eV (3.0 across c and 3.4 along c). The plasmon is given for light polarised along c, where the crystal conducts best. That polarisation's ε₁ first rises through zero at 2.85 eV, but with an ε₂ of 8.6 that is too damped to count as a plasmon. The lowest zero that is sharp, or has little loss, is the plasmon at 18.77 eV.", "Up to 8 eV, the mean ε₂ of the transitions between bands has a local peak of 9.9 at 4.7 eV. For light polarised along c, the ε₂ of the transitions between bands is already over 1 at 0.3 eV, the lowest energy that is looked at, so no onset is given. A clear window, in which it stays under 1 just above the plasmon, is looked for only where the plasmon lies under 5 eV.", "At 633 nm, depending on the polarisation, it reflects 58% across c and 65% along c, a contrast of 7 points.", "The absorption of a small sphere of it in water has no strong, clear peak between 0.5 and 5 eV, but rises to 49 μm² per μm³ by 5 eV. The sphere's plasmon needs ε₁ near −3.5 and a small ε₂.", "From 5.46 eV to 5.89 eV, ε₁ is negative for one polarisation and positive for another, and that is the widest of several such stretches. But to count as hyperbolic it has to be larger in size than ε₂ in both, and no such range is 0.05 eV wide. Within that stretch it comes nearest at 5.68 eV, where ε is 1.1 + 8.0i across c and −0.39 + 7.5i along c."]}, "run_times": {"this_property": ["r²SCAN single point with independent-particle optics (14 atoms, 350 k-points, 175-point k-mesh for the optics, 214 bands, k·p interpolation between the k-points): 1.8 min on 4 vCPUs (Intel Xeon)."]}}